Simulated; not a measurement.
{"formula": "ScZrPd2", "space_group": "P4/mmm", "property": "relaxed structure and formation energy", "method": {"name": "r²SCAN", "program": "dft", "known_error": "On alloys and other crystals with few anions or none in our tests, it missed measured formation enthalpies by 0.05 eV per atom and volumes by 1.5% on average. Its competing phases and elements may have used any of our builds. Put on one zero, their energies agreed within 0.13 meV per atom in nine of ten, but about one magnetic run in fifty ended in another state."}, "notes": ["A learned potential took the relaxation's first steps, and DFT finished it. No distortion of lower symmetry was looked for, except any that an order of spins or orbitals brings, so the crystal may be unstable against one.", "The hull is built from a list of measured and predicted phases of these elements, in the same method. Most of those were relaxed by a learned potential and then loosely by DFT, which in a few left the potential's cell as it was.", "In our tests the cohesive energies of 22 transition metals missed by 0.4 eV per atom on average, and a compound carries its elements' errors in proportion.", "The states at the Fermi level are averaged over about 0.1 eV.", "The formation energy is relative to hcp Sc (ferromagnetic in r²SCAN, unlike the real metal; the moments lower that metal by about 40 meV per Sc atom), ω-Zr (lower in r²SCAN than its usual form) and fcc Pd (ferromagnetic in r²SCAN, unlike the real metal; the moments lower that metal by about 10 meV per Pd atom).", "Our list of phases has no other structure of this formula, so none was compared."], "caution": "Some of these results are doubtful; see the notes after them.", "structure": {"cell": {"a": 3.238, "c": 6.939}, "sites": [["Sc", "1a", 0, 0, 0], ["Zr", "1b", 0, 0, 0.5], ["Pd", "2h", 0.5, 0.5, 0.2363]], "relaxed_in": "r²SCAN", "before_relaxation": {"source": "a calculated one from the Alexandria database", "space_group": "P4/mmm", "cell": {"a": 3.203, "c": 7.163}, "sites": [["Sc", "1a", 0, 0, 0], ["Zr", "1b", 0, 0, 0.5], ["Pd", "2h", 0.5, 0.5, 0.2355]]}}, "values": {"formation_energy_eV_per_atom": -0.737, "energy_above_hull_meV_per_atom": 57, "cohesive_energy_eV_per_atom": 5.22, "band_gap_eV": 0.0, "states_at_fermi_level_per_eV_per_atom": 0.82, "unenhanced_sommerfeld_coefficient_mJ_per_K2_per_mol_of_atoms": 1.93, "density_g_per_cm3": 7.97, "volume_Å3_per_atom": 18.18, "magnetic_order": "antiferromagnetic", "kind_of_order_is_decided_in_this_method": false, "net_moment_μB_per_formula_unit": 0.0, "dimensions_of_bonding": 3, "is_polar": false, "nearest_neighbours_Å": {"Sc–Pd": 2.82, "Zr–Pd": 2.93}, "neighbours": {"Sc": "8 Pd at 2.82 Å, 4 Sc at 3.24 Å and 2 Zr at 3.47 Å", "Zr": "8 Pd at 2.93 Å, 4 Zr at 3.24 Å and 2 Sc at 3.47 Å", "Pd": "4 Sc at 2.82 Å, 4 Zr at 2.93 Å and 5 Pd (4 at 3.24 and 1 at 3.28 Å)"}, "lowest_mixture_of_other_formulas": [{"formula": "ScPd", "space_group": "Pm-3m", "share_of_atoms": 0.5, "formation_energy_eV_per_atom": -0.908, "structure_is_from": "the Materials Project"}, {"formula": "ZrPd", "space_group": "Cmcm", "share_of_atoms": 0.5, "formation_energy_eV_per_atom": -0.68, "structure_is_from": "the Materials Project"}], "energy_above_that_mixture_meV_per_atom": 57}, "notes_on_the_results": {"notes": ["The magnetic order is undecided, since the lowest states are too close to rank with confidence. DFT often gives a metal weak moments that the real one lacks, so this one's may not be real."]}, "run_times": {"relaxation_and_ground_state": ["The learned potential PET-MAD, first guess at the structure, which DFT may not use (4 atoms): 9 s on 4 vCPUs (Intel Xeon).", "r²SCAN single point, 10 runs: from 3 s (4 atoms, 432 k-points, light settings) to 19 s (16 atoms, 128 k-points, spin-polarised, light settings) on 4 vCPUs (AMD EPYC), summing to 75 s.", "r²SCAN single point, 2 runs (spin-polarised): 10 s (8 atoms, 1,452 k-points) and 16 s (16 atoms, 108 k-points, light settings) on 16 vCPUs.", "r²SCAN relaxation (4 atoms, 512 k-points, spin-polarised, 6 steps): 11 s on 4 vCPUs (AMD EPYC).", "r²SCAN relaxation, 2 runs (4 atoms, spin-polarised): 10 s (2,904 k-points, 5 steps) and 12 s (2,890 k-points, 6 steps) on 16 vCPUs (AMD EPYC).", "r²SCAN single point (8 atoms, 216 k-points, spin-polarised, light settings): 9 s on 4 vCPUs (AMD EPYC).", "r²SCAN single point with band energies (8 atoms, 1,452 k-points, bands at 169 k-points, spin-polarised): 21 s on 16 vCPUs (Intel Xeon).", "Together these used 25 vCPU-minutes."]}}